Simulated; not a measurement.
{"formula": "NaCuCrS3", "space_group": "P2_1/m", "property": "relaxed structure and formation energy", "method": {"name": "r²SCAN", "program": "dft", "known_error": "On magnetic metals in our tests, it missed measured formation enthalpies by 0.08 eV per atom and volumes by 2% on average. Its competing phases and elements may have used any of our builds. Put on one zero, their energies agreed within 0.13 meV per atom in nine of ten, but about one magnetic run in fifty ended in another state."}, "notes": ["A learned potential took the relaxation's first steps, and DFT finished it. No distortion of lower symmetry was looked for, except any that an order of spins or orbitals brings, so the crystal may be unstable against one.", "The hull is built from a list of measured and predicted phases of these elements, in the same method. Most of those were relaxed by a learned potential and then loosely by DFT, which in a few left the potential's cell as it was.", "In our tests the cohesive energies of 22 transition metals missed by 0.4 eV per atom on average, and a compound carries its elements' errors in proportion.", "The states at the Fermi level are averaged over about 0.1 eV.", "A label such as S1 counts that element's sites, in the structure's order.", "The formation energy is relative to bcc Na, fcc Cu, antiferromagnetic bcc Cr and orthorhombic S₈.", "Our list of phases has no other structure of this formula, so none was compared.", "Without a U, r²SCAN can turn an insulating sulfide or selenide with moments into a metal, as r²SCAN did GaV₄S₈ in our tests, though most such metals had no gap in HSE06 either.", "r²SCAN can give a metal moments that are too large, or that the real one lacks, and can choose the wrong order."], "caution": "Some of these results are doubtful; see the notes after them.", "structure": {"cell": {"a": 7.592, "b": 3.542, "c": 8.624, "beta": 108.97}, "sites": [["Na", "2e", 0.2151, 0.25, 0.2391], ["Cu", "2e", 0.0846, 0.25, 0.6025], ["Cr", "2e", 0.6766, 0.25, 0.1518], ["S", "2e", 0.1137, 0.25, 0.8674], ["S", "2e", 0.5434, 0.25, 0.8589], ["S", "2e", 0.7616, 0.25, 0.4566]], "relaxed_in": "r²SCAN", "before_relaxation": {"source": "a calculated one from the Alexandria database", "space_group": "P2_1/m", "cell": {"a": 7.521, "b": 3.548, "c": 8.68, "beta": 109.14}, "sites": [["Na", "2e", 0.2259, 0.25, 0.2522], ["Cu", "2e", 0.083, 0.25, 0.6062], ["Cr", "2e", 0.682, 0.25, 0.1571], ["S", "2e", 0.1127, 0.25, 0.8696], ["S", "2e", 0.5429, 0.25, 0.8645], ["S", "2e", 0.7536, 0.25, 0.4497]]}}, "values": {"formation_energy_eV_per_atom": -0.871, "energy_above_hull_meV_per_atom": 72, "cohesive_energy_eV_per_atom": 3.76, "band_gap_eV": 0.0, "states_at_fermi_level_per_eV_per_atom": 0.32, "unenhanced_sommerfeld_coefficient_mJ_per_K2_per_mol_of_atoms": 0.76, "density_g_per_cm3": 3.55, "volume_Å3_per_atom": 18.28, "magnetic_order": "ferromagnetic", "kind_of_order_is_decided_in_this_method": false, "net_moment_μB_per_formula_unit": 2.31, "dimensions_of_bonding": 3, "is_polar": false, "nearest_neighbours_Å": {"Cu–S": 2.22, "Cr–S": 2.4, "Na–S": 2.87}, "neighbours": {"Na": "7 S at 2.87 to 3.12 Å", "Cu": "4 S (1 at 2.22, 2 at 2.27 and 1 at 2.36 Å), 2 Cu at 2.54 Å and 2 Cr at 2.90 Å [CuS₄ tetrahedron, angles 103 to 114°]", "Cr": "6 S (1 at 2.40, 4 at 2.42 and 1 at 2.49 Å) and 2 Cu at 2.90 Å [CrS₆ octahedron, angles 85 to 97°]", "S1": "1 Cu at 2.22 Å, 2 Cr at 2.42 Å and 3 Na (2 at 2.95 and 1 at 3.04 Å)", "S2": "3 Cr (1 at 2.40 and 2 at 2.42 Å) and 2 Na at 2.87 Å", "S3": "3 Cu (2 at 2.27 and 1 at 2.36 Å), 1 Cr at 2.49 Å and 2 Na at 3.12 Å"}, "shortest_distances_of_other_pairs_Å": {"Na–Cu": 3.49, "Na–Na": 3.54, "Cr–Cr": 3.54, "Na–Cr": 3.82}, "lowest_mixture_of_other_formulas": [{"formula": "NaCrS2", "space_group": "R-3m", "share_of_atoms": 0.667, "formation_energy_eV_per_atom": -1.269, "structure_is_from": "the Materials Project"}, {"formula": "CuS", "space_group": "R-3m", "share_of_atoms": 0.333, "formation_energy_eV_per_atom": -0.293, "structure_is_from": "our own calculations"}], "energy_above_that_mixture_meV_per_atom": 72}, "notes_on_the_results": {"notes": ["Through its 7 S, Na shares faces with 2 Na, edges with 2 Na, 3 Cu and 4 Cr, and corners with 3 Cu and 6 Cr. Through its 4 S, Cu shares edges with 3 Na, 2 Cu and 2 Cr, and corners with 3 Na, 2 Cu (Cu–S–Cu 103°) and 1 Cr. Through its 6 S, Cr shares edges with 4 Na, 2 Cu and 4 Cr, and corners with 6 Na and 1 Cu.", "The CuS in the mixture lies 8 meV per atom below a measured form, which is in space group P6_3/mmc (COD 9009723).", "The magnetic order is undecided, since the lowest states are too close to rank with confidence."]}, "run_times": {"relaxation_and_ground_state": ["The learned potential PET-OMat, first guess at the structure, which DFT may not use (12 atoms): 7 s on 4 vCPUs (Intel Xeon).", "r²SCAN single point, 2 runs (12 atoms): 13 s (48 k-points, spin-polarised) and 18 s (216 k-points, light settings) on 4 vCPUs (Intel Xeon).", "r²SCAN single point, 17 runs (spin-polarised): from 8 s (12 atoms, 216 k-points, light settings) to 80 s (48 atoms, 72 k-points, light settings) on 16 vCPUs (Intel Xeon), summing to 6.2 min.", "r²SCAN relaxation (12 atoms, 180 k-points, spin-polarised, 7 steps): 31 s on 16 vCPUs (Intel Xeon).", "r²SCAN single point with band energies (12 atoms, 420 k-points, bands at 294 k-points, spin-polarised): 26 s on 16 vCPUs (Intel Xeon).", "Together these used 1.9 vCPU-hours."]}}